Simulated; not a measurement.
{"material": "amorphous Ta₀.₅Ti₀.₅O₁.₆₄N₀.₄₁ on GaN", "family": "amorphous insulators on GaN and silicon carbide", "design": {"channel": "GaN", "host": "Ti", "guest": "Ta", "share": 0.5, "nitrogen": 0.2}, "what": "one periodic stack of amorphous Ta₀.₅Ti₀.₅O₁.₆₄N₀.₄₁ and GaN(0001), with two interfaces", "formula": "Ga120Ta18Ti18H18N136O66", "method": "Quenched from the melt with the learned potential PET-MAD, and partly relaxed in r²SCAN with the channel's inner planes held. The barriers use this stack's line-up, HSE06 edges for the channel, and dielectric-dependent PBE0 edges for the vibrating glass. The channel is two mirrored halves, whose backs are capped with hydrogen and face each other across a gap.", "check_against_measurements": {"summary": "Barriers for holes were compared with 18 photoemission values from three groups, mostly of simple oxides on GaN. A change of insulator within one group's values was 0.63 eV off, against 1.03 eV for predicting no change, but among the metal oxides alone it was hardly better than predicting no change. Barriers for electrons failed the same check (1.6 eV off, no better than no change), and oxynitrides, the interface's own dipole and the other properties are unchecked.", "properties": {"barrier for holes": {"bar": "missed, with an error in a change of 0.63 eV, where 0.5 was allowed and predicting no change gives 1.03", "least_change_taken_as_resolved": "0.65 eV"}}, "failed": {"barrier for electrons": "an error in a change of 1.63 eV, against a bar of 0.50 and 1.60 for predicting no change"}}, "known_limit": "Against 12 measured cases on GaN and SiC, ten of this method's conduction edges were within about 0.8 eV, as often high as low. MgO's was about 3 eV too low, and that of an oxide of Al and Ti 1.5 eV too high. So a change in the barrier for electrons between insulators was no better than predicting none.", "caveats": ["By our own rule, a cell is partly crystallised if its cations' strongest Bragg peak is over half a perfect crystal's. Glassy ones have 0.15 to 0.4 of it, and some lie between.", "The hybrid's gaps of these glasses can miss those of real films by about 2 eV either way. Silica's is 9.9 eV against a measured 8.9 (Afanas'ev and Stesmans, 2000), and MgO's barriers on GaN are 2.3 eV for holes and 0.1 for electrons, against a measured 1.2 and 2.8 (Supardan and colleagues, 2019)."], "against_photoemission": "This very pair wasn't compared. In the check's Ta₂O₅ on GaN, the insulator's conduction edge over the channel's valence edge is 0.78 eV above one group's measured value, and the barrier for holes is 0.44 eV above one group's measured value. In the check's TiO₂ on GaN, the insulator's conduction edge over the channel's valence edge is 0.53 eV above one group's measured value, and the barrier for holes is 0.34 eV above one group's measured value. Nitrogen moves the valence edge, and this design may miss by another amount.", "quench_ps": 13.8, "partly_crystallised": false, "strongest_bragg_peak_of_the_cations": 0.205, "barriers_ev": {"electrons": 0.128, "holes": 0.406}, "r2scan_gap_at_one_k_point_ev": 1.926, "largest_force_left_ev_angstrom": 0.078, "structure_from_learned_potential": {"lattice_angstrom": [[9.567, 5.524, 0.0], [-9.567, 5.524, 0.0], [0.0, 0.0, 46.347]], "sites_fractional": [["Ga", 0.0057, 0.5016, 0.6057], ["Ga", 0.171, 0.8376, 0.6056], ["Ga", 0.0031, 0.0025, 0.606], ["Ga", 0.1695, 0.3442, 0.6032], ["Ga", 0.3406, 0.674, 0.6023], ["Ga", 0.3398, 0.1696, 0.6081], ["Ga", 0.501, 0.4993, 0.605], ["Ga", 0.6695, 0.8332, 0.6056], ["Ga", 0.5039, 0.0023, 0.6057], ["Ga", 0.6701, 0.3379, 0.6067], ["Ga", 0.8381, 0.6675, 0.6053], ["Ga", 0.8416, 0.1709, 0.6062], ["N", 0.1693, 0.6693, 0.5918], ["N", 0.3373, 0.0042, 0.5911], ["N", 0.1713, 0.1726, 0.5939], ["N", 0.3396, 0.5052, 0.5895], ["N", 0.5093, 0.8407, 0.5905], ["N", 0.5035, 0.3339, 0.5915], ["N", 0.6693, 0.6653, 0.5918], ["N", 0.8362, 0.0028, 0.5921], ["N", 0.6733, 0.1716, 0.5936], ["N", 0.8375, 0.5018, 0.5919], ["N", 0.0033, 0.8356, 0.5915], ["N", 0.9995, 0.3354, 0.5899], ["Ga", 0.1663, 0.6669, 0.5494], ["Ga", 0.334, 0.0009, 0.5497], ["Ga", 0.168, 0.1672, 0.5503], ["Ga", 0.3345, 0.5005, 0.5484], ["Ga", 0.502, 0.8351, 0.5489], ["Ga", 0.5002, 0.3328, 0.5498], ["Ga", 0.6668, 0.6662, 0.5496], ["Ga", 0.8337, 0.0006, 0.5498], ["Ga", 0.6678, 0.1677, 0.5504], ["Ga", 0.8335, 0.4999, 0.5498], ["Ga", 0.0004, 0.8335, 0.5496], ["Ga", 0.9993, 0.3335, 0.5487], ["N", 0.0, 0.5, 0.5355], ["N", 0.1667, 0.8333, 0.5355], ["N", 0.0, 0.0, 0.5355], ["N", 0.1667, 0.3333, 0.5355], ["N", 0.3333, 0.6667, 0.5355], ["N", 0.3333, 0.1667, 0.5355], ["N", 0.5, 0.5, 0.5355], ["N", 0.6667, 0.8333, 0.5355], ["N", 0.5, 0.0, 0.5355], ["N", 0.6667, 0.3333, 0.5355], ["N", 0.8333, 0.6667, 0.5355], ["N", 0.8333, 0.1667, 0.5355], ["Ga", 0.0, 0.5, 0.4933], ["Ga", 0.1667, 0.8333, 0.4933], ["Ga", 0.0, 0.0, 0.4933], ["Ga", 0.1667, 0.3333, 0.4933], ["Ga", 0.3333, 0.6667, 0.4933], ["Ga", 0.3333, 0.1667, 0.4933], ["Ga", 0.5, 0.5, 0.4933], ["Ga", 0.6667, 0.8333, 0.4933], ["Ga", 0.5, 0.0, 0.4933], ["Ga", 0.6667, 0.3333, 0.4933], ["Ga", 0.8333, 0.6667, 0.4933], ["Ga", 0.8333, 0.1667, 0.4933], ["N", 0.1667, 0.6667, 0.4795], ["N", 0.3333, 1.0, 0.4795], ["N", 0.1667, 0.1667, 0.4795], ["N", 0.3333, 0.5, 0.4795], ["N", 0.5, 0.8333, 0.4795], ["N", 0.5, 0.3333, 0.4795], ["N", 0.6667, 0.6667, 0.4795], ["N", 0.8333, 1.0, 0.4795], ["N", 0.6667, 0.1667, 0.4795], ["N", 0.8333, 0.5, 0.4795], ["N", 0.0, 0.8333, 0.4795], ["N", 1.0, 0.3333, 0.4795], ["Ga", 0.1667, 0.6667, 0.4373], ["Ga", 0.3333, 1.0, 0.4373], ["Ga", 0.1667, 0.1667, 0.4373], ["Ga", 0.3333, 0.5, 0.4373], ["Ga", 0.5, 0.8333, 0.4373], ["Ga", 0.5, 0.3333, 0.4373], ["Ga", 0.6667, 0.6667, 0.4373], ["Ga", 0.8333, 1.0, 0.4373], ["Ga", 0.6667, 0.1667, 0.4373], ["Ga", 0.8333, 0.5, 0.4373], ["Ga", 0.0, 0.8333, 0.4373], ["Ga", 1.0, 0.3333, 0.4373], ["N", 0.0, 0.5, 0.4235], ["N", 0.1667, 0.8333, 0.4235], ["N", 0.0, 0.0, 0.4235], ["N", 0.1667, 0.3333, 0.4235], ["N", 0.3333, 0.6667, 0.4235], ["N", 0.3333, 0.1667, 0.4235], ["N", 0.5, 0.5, 0.4235], ["N", 0.6667, 0.8333, 0.4235], ["N", 0.5, 0.0, 0.4235], ["N", 0.6667, 0.3333, 0.4235], ["N", 0.8333, 0.6667, 0.4235], ["N", 0.8333, 0.1667, 0.4235], ["Ga", 0.0, 0.5, 0.3812], ["Ga", 0.1667, 0.8333, 0.3812], ["Ga", 0.0, 0.0, 0.3812], ["Ga", 0.1667, 0.3333, 0.3812], ["Ga", 0.3333, 0.6667, 0.3812], ["Ga", 0.3333, 0.1667, 0.3812], ["Ga", 0.5, 0.5, 0.3812], ["Ga", 0.6667, 0.8333, 0.3812], ["Ga", 0.5, 0.0, 0.3812], ["Ga", 0.6667, 0.3333, 0.3812], ["Ga", 0.8333, 0.6667, 0.3812], ["Ga", 0.8333, 0.1667, 0.3812], ["N", 0.1667, 0.6667, 0.3674], ["N", 0.3333, 1.0, 0.3674], ["N", 0.1667, 0.1667, 0.3674], ["N", 0.3333, 0.5, 0.3674], ["N", 0.5, 0.8333, 0.3674], ["N", 0.5, 0.3333, 0.3674], ["N", 0.6667, 0.6667, 0.3674], ["N", 0.8333, 1.0, 0.3674], ["N", 0.6667, 0.1667, 0.3674], ["N", 0.8333, 0.5, 0.3674], ["N", 0.0, 0.8333, 0.3674], ["N", 1.0, 0.3333, 0.3674], ["H", 0.3333, 1.0, 0.3454], ["H", 0.1667, 0.1667, 0.3454], ["H", 0.3333, 0.5, 0.3454], ["H", 0.5, 0.8333, 0.3454], ["H", 0.6667, 0.6667, 0.3454], ["H", 0.6667, 0.1667, 0.3454], ["H", 0.8333, 0.5, 0.3454], ["H", 0.0, 0.8333, 0.3454], ["H", 1.0, 0.3333, 0.3454], ["Ga", 0.9958, 0.5023, 0.0013], ["Ga", 0.1618, 0.834, 0.9974], ["Ga", 0.9919, 0.9985, 0.0015], ["Ga", 0.1604, 0.3316, 0.9998], ["Ga", 0.3288, 0.6652, 0.0006], ["Ga", 0.3286, 0.1647, 0.9968], ["Ga", 0.4914, 0.4958, 0.9995], ["Ga", 0.6593, 0.8272, 0.0028], ["Ga", 0.5057, 0.0006, 0.9977], ["Ga", 0.6648, 0.3334, 0.9987], ["Ga", 0.8257, 0.6629, 0.0009], ["Ga", 0.8294, 0.167, 0.0056], ["N", 0.1651, 0.6709, 0.0135], ["N", 0.3345, 0.9993, 0.0106], ["N", 0.1638, 0.1669, 0.0132], ["N", 0.3261, 0.4973, 0.0141], ["N", 0.4936, 0.8327, 0.014], ["N", 0.4941, 0.3297, 0.0121], ["N", 0.6586, 0.6596, 0.0143], ["N", 0.8256, 0.9954, 0.0154], ["N", 0.6606, 0.1651, 0.015], ["N", 0.8278, 0.4982, 0.0147], ["N", 0.995, 0.8324, 0.0138], ["N", 0.9999, 0.3372, 0.0147], ["Ga", 0.1669, 0.6681, 0.0557], ["Ga", 0.3338, 1.0, 0.0544], ["Ga", 0.1675, 0.1674, 0.0556], ["Ga", 0.3326, 0.4997, 0.056], ["Ga", 0.4986, 0.8339, 0.0561], ["Ga", 0.4991, 0.3324, 0.0549], ["Ga", 0.6656, 0.6649, 0.0563], ["Ga", 0.8327, 0.9987, 0.0572], ["Ga", 0.6643, 0.1663, 0.0565], ["Ga", 0.8321, 0.4992, 0.0562], ["Ga", 0.9999, 0.8328, 0.0558], ["Ga", 0.0017, 0.3352, 0.0568], ["N", 0.0, 0.5, 0.0698], ["N", 0.1667, 0.8333, 0.0698], ["N", 0.0, 0.0, 0.0698], ["N", 0.1667, 0.3333, 0.0698], ["N", 0.3333, 0.6667, 0.0698], ["N", 0.3333, 0.1667, 0.0698], ["N", 0.5, 0.5, 0.0698], ["N", 0.6667, 0.8333, 0.0698], ["N", 0.5, 0.0, 0.0698], ["N", 0.6667, 0.3333, 0.0698], ["N", 0.8333, 0.6667, 0.0698], ["N", 0.8333, 0.1667, 0.0698], ["Ga", 0.0, 0.5, 0.1121], ["Ga", 0.1667, 0.8333, 0.1121], ["Ga", 0.0, 0.0, 0.1121], ["Ga", 0.1667, 0.3333, 0.1121], ["Ga", 0.3333, 0.6667, 0.1121], ["Ga", 0.3333, 0.1667, 0.1121], ["Ga", 0.5, 0.5, 0.1121], ["Ga", 0.6667, 0.8333, 0.1121], ["Ga", 0.5, 0.0, 0.1121], ["Ga", 0.6667, 0.3333, 0.1121], ["Ga", 0.8333, 0.6667, 0.1121], ["Ga", 0.8333, 0.1667, 0.1121], ["N", 0.1667, 0.6667, 0.1259], ["N", 0.3333, 1.0, 0.1259], ["N", 0.1667, 0.1667, 0.1259], ["N", 0.3333, 0.5, 0.1259], ["N", 0.5, 0.8333, 0.1259], ["N", 0.5, 0.3333, 0.1259], ["N", 0.6667, 0.6667, 0.1259], ["N", 0.8333, 1.0, 0.1259], ["N", 0.6667, 0.1667, 0.1259], ["N", 0.8333, 0.5, 0.1259], ["N", 0.0, 0.8333, 0.1259], ["N", 1.0, 0.3333, 0.1259], ["Ga", 0.1667, 0.6667, 0.1681], ["Ga", 0.3333, 1.0, 0.1681], ["Ga", 0.1667, 0.1667, 0.1681], ["Ga", 0.3333, 0.5, 0.1681], ["Ga", 0.5, 0.8333, 0.1681], ["Ga", 0.5, 0.3333, 0.1681], ["Ga", 0.6667, 0.6667, 0.1681], ["Ga", 0.8333, 1.0, 0.1681], ["Ga", 0.6667, 0.1667, 0.1681], ["Ga", 0.8333, 0.5, 0.1681], ["Ga", 0.0, 0.8333, 0.1681], ["Ga", 1.0, 0.3333, 0.1681], ["N", 0.0, 0.5, 0.1819], ["N", 0.1667, 0.8333, 0.1819], ["N", 0.0, 0.0, 0.1819], ["N", 0.1667, 0.3333, 0.1819], ["N", 0.3333, 0.6667, 0.1819], ["N", 0.3333, 0.1667, 0.1819], ["N", 0.5, 0.5, 0.1819], ["N", 0.6667, 0.8333, 0.1819], ["N", 0.5, 0.0, 0.1819], ["N", 0.6667, 0.3333, 0.1819], ["N", 0.8333, 0.6667, 0.1819], ["N", 0.8333, 0.1667, 0.1819], ["Ga", 0.0, 0.5, 0.2242], ["Ga", 0.1667, 0.8333, 0.2242], ["Ga", 0.0, 0.0, 0.2242], ["Ga", 0.1667, 0.3333, 0.2242], ["Ga", 0.3333, 0.6667, 0.2242], ["Ga", 0.3333, 0.1667, 0.2242], ["Ga", 0.5, 0.5, 0.2242], ["Ga", 0.6667, 0.8333, 0.2242], ["Ga", 0.5, 0.0, 0.2242], ["Ga", 0.6667, 0.3333, 0.2242], ["Ga", 0.8333, 0.6667, 0.2242], ["Ga", 0.8333, 0.1667, 0.2242], ["N", 0.1667, 0.6667, 0.238], ["N", 0.3333, 1.0, 0.238], ["N", 0.1667, 0.1667, 0.238], ["N", 0.3333, 0.5, 0.238], ["N", 0.5, 0.8333, 0.238], ["N", 0.5, 0.3333, 0.238], ["N", 0.6667, 0.6667, 0.238], ["N", 0.8333, 1.0, 0.238], ["N", 0.6667, 0.1667, 0.238], ["N", 0.8333, 0.5, 0.238], ["N", 0.0, 0.8333, 0.238], ["N", 1.0, 0.3333, 0.238], ["H", 0.3333, 1.0, 0.26], ["H", 0.1667, 0.1667, 0.26], ["H", 0.3333, 0.5, 0.26], ["H", 0.5, 0.8333, 0.26], ["H", 0.6667, 0.6667, 0.26], ["H", 0.6667, 0.1667, 0.26], ["H", 0.8333, 0.5, 0.26], ["H", 0.0, 0.8333, 0.26], ["H", 1.0, 0.3333, 0.26], ["O", 0.7885, 0.8114, 0.7033], ["Ti", 0.3468, 0.9898, 0.6619], ["Ti", 0.5468, 0.8275, 0.8421], ["O", 0.9992, 0.767, 0.8433], ["Ti", 0.2012, 0.2354, 0.7069], ["O", 0.188, 0.3189, 0.6758], ["N", 0.9871, 0.2268, 0.7139], ["O", 0.369, 0.6997, 0.8528], ["O", 0.7077, 0.2131, 0.8013], ["N", 0.4946, 0.1977, 0.8349], ["O", 0.6981, 0.8144, 0.6444], ["Ta", 0.0589, 0.3205, 0.7564], ["O", 0.2082, 0.5555, 0.6896], ["O", 0.9112, 0.99, 0.8659], ["Ti", 0.1165, 0.5121, 0.8192], ["Ta", 0.0045, 0.4341, 0.8886], ["Ta", 0.9149, 0.0062, 0.7263], ["N", 0.1093, 0.5267, 0.7437], ["O", 0.4585, 0.6106, 0.6981], ["Ti", 0.0733, 0.1477, 0.8721], ["O", 0.1918, 0.0868, 0.8582], ["O", 0.6146, 0.7863, 0.9645], ["O", 0.5671, 0.0046, 0.9568], ["O", 0.142, 0.3334, 0.9563], ["N", 0.3, 0.1384, 0.7467], ["Ta", 0.7824, 0.206, 0.7211], ["O", 0.7414, 0.014, 0.7244], ["O", 0.8147, 0.3788, 0.8658], ["O", 0.4316, 0.4679, 0.9611], ["O", 0.8598, 0.2996, 0.7568], ["N", 0.7187, 0.4785, 0.8192], ["Ti", 0.3302, 0.8141, 0.7769], ["O", 0.0124, 0.1246, 0.7608], ["Ta", 0.5481, 0.5411, 0.8747], ["O", 0.132, 0.98, 0.8036], ["N", 0.2551, 0.3876, 0.7394], ["O", 0.9538, 0.8828, 0.7499], ["O", 0.5706, 0.381, 0.8855], ["O", 0.1935, 0.8553, 0.6447], ["O", 0.4157, 0.5179, 0.9038], ["Ta", 0.605, 0.8664, 0.9309], ["O", 0.185, 0.5377, 0.9078], ["Ti", 0.6281, 0.6228, 0.7104], ["Ta", 0.5371, 0.0586, 0.8134], ["Ta", 0.2883, 0.5749, 0.7265], ["N", 0.3714, 0.1693, 0.6489], ["N", 0.085, 0.5712, 0.8565], ["O", 0.5998, 0.1621, 0.9023], ["Ti", 0.4106, 0.0589, 0.7351], ["O", 0.092, 0.1406, 0.9112], ["N", 0.4472, 0.4532, 0.8424], ["O", 0.9486, 0.4992, 0.8096], ["Ti", 0.6175, 0.2623, 0.8708], ["O", 0.3995, 0.3141, 0.703], ["O", 0.5979, 0.1786, 0.7244], ["O", 0.6718, 0.3725, 0.647], ["Ta", 0.3071, 0.4936, 0.939], ["O", 0.8691, 0.5528, 0.7584], ["O", 0.071, 0.0454, 0.7028], ["O", 0.1632, 0.4368, 0.6371], ["O", 0.6977, 0.7705, 0.9125], ["Ta", 0.115, 0.9968, 0.9387], ["O", 0.3471, 0.9671, 0.7019], ["Ta", 0.5081, 0.3625, 0.8162], ["Ti", 0.8436, 0.8259, 0.6619], ["O", 0.5942, 0.0143, 0.8495], ["N", 0.4578, 0.4655, 0.6454], ["O", 0.5264, 0.8687, 0.8045], ["O", 0.2431, 0.8562, 0.8743], ["O", 0.465, 0.0132, 0.7714], ["N", 0.9847, 0.0227, 0.9607], ["O", 0.496, 0.9969, 0.6452], ["Ti", 0.2759, 0.7158, 0.8824], ["O", 0.2388, 0.6555, 0.7995], ["O", 0.903, 0.2022, 0.6454], ["O", 0.5632, 0.5398, 0.7434], ["N", 0.1849, 0.8307, 0.7566], ["O", 0.9823, 0.9718, 0.6453], ["O", 0.7732, 0.0315, 0.9216], ["Ti", 0.0093, 0.3369, 0.6689], ["O", 0.7757, 0.6164, 0.8729], ["O", 0.957, 0.5705, 0.9057], ["N", 0.1221, 0.8384, 0.9567], ["O", 0.85, 0.1821, 0.9663], ["Ta", 0.18, 0.9262, 0.8401], ["N", 0.6753, 0.3087, 0.9595], ["Ti", 0.4937, 0.3396, 0.666], ["O", 0.8529, 0.6704, 0.6466], ["Ta", 0.3383, 0.5326, 0.6611], ["O", 0.9696, 0.4896, 0.6459], ["O", 0.3241, 0.9202, 0.8181], ["O", 0.0015, 0.5435, 0.9627], ["Ta", 0.7036, 0.191, 0.9377], ["O", 0.3651, 0.3455, 0.7887], ["Ta", 0.7698, 0.4026, 0.7857], ["Ti", 0.8878, 0.5631, 0.8459], ["O", 0.9803, 0.8438, 0.91], ["O", 0.8141, 0.6472, 0.9607], ["O", 0.4426, 0.7985, 0.9076], ["Ta", 0.9668, 0.6621, 0.941], ["O", 0.0556, 0.3032, 0.8679], ["N", 0.647, 0.7459, 0.8576], ["O", 0.9697, 0.634, 0.7016], ["O", 0.3921, 0.7448, 0.7472], ["Ta", 0.8213, 0.8043, 0.8819], ["Ti", 0.0326, 0.6482, 0.7389], ["Ti", 0.9585, 0.1587, 0.9401], ["O", 0.899, 0.2941, 0.918], ["Ta", 0.8432, 0.5016, 0.6728], ["O", 0.3898, 0.6917, 0.6409], ["Ti", 0.1327, 0.9725, 0.7649], ["Ti", 0.4173, 0.3445, 0.7524], ["N", 0.8461, 0.3424, 0.6904], ["O", 0.5802, 0.34, 0.7734], ["O", 0.2794, 0.1286, 0.9574], ["O", 0.3223, 0.641, 0.9602], ["O", 0.0866, 0.3574, 0.7967], ["O", 0.6757, 0.5092, 0.6912]]}, "structure_after_r2scan": {"lattice_angstrom": [[9.567, 5.524, 0.0], [-9.567, 5.524, 0.0], [0.0, 0.0, 46.347]], "sites_fractional": [["Ga", 0.0049, 0.5, 0.6057], ["Ga", 0.171, 0.836, 0.6056], ["Ga", 0.0023, 0.0003, 0.6063], ["Ga", 0.1684, 0.3424, 0.6031], ["Ga", 0.3404, 0.6723, 0.6024], ["Ga", 0.3394, 0.1672, 0.6078], ["Ga", 0.4999, 0.497, 0.605], ["Ga", 0.6697, 0.8316, 0.6058], ["Ga", 0.5039, 0.0008, 0.6056], ["Ga", 0.6699, 0.3369, 0.6066], ["Ga", 0.8378, 0.6664, 0.6055], ["Ga", 0.8412, 0.1691, 0.606], ["N", 0.1693, 0.6677, 0.592], ["N", 0.3373, 0.0021, 0.5911], ["N", 0.1706, 0.171, 0.594], ["N", 0.3387, 0.5036, 0.5896], ["N", 0.5091, 0.8388, 0.5907], ["N", 0.5033, 0.3324, 0.5915], ["N", 0.669, 0.6639, 0.592], ["N", 0.836, 0.001, 0.5921], ["N", 0.673, 0.1706, 0.5936], ["N", 0.8373, 0.5009, 0.5919], ["N", 0.0033, 0.8343, 0.5917], ["N", 0.9989, 0.3343, 0.5899], ["Ga", 0.1664, 0.6668, 0.5495], ["Ga", 0.3339, 0.0006, 0.5496], ["Ga", 0.1677, 0.1669, 0.5504], ["Ga", 0.3345, 0.5004, 0.5484], ["Ga", 0.5021, 0.835, 0.549], ["Ga", 0.5002, 0.3328, 0.5497], ["Ga", 0.6668, 0.666, 0.5497], ["Ga", 0.8336, 0.0003, 0.5499], ["Ga", 0.6677, 0.1676, 0.5504], ["Ga", 0.8334, 0.5, 0.5498], ["Ga", 0.0005, 0.8333, 0.5497], ["Ga", 0.9992, 0.3335, 0.5487], ["N", 0.0, 0.5, 0.5355], ["N", 0.1667, 0.8333, 0.5355], ["N", 0.0, 0.0, 0.5355], ["N", 0.1667, 0.3333, 0.5355], ["N", 0.3333, 0.6667, 0.5355], ["N", 0.3333, 0.1667, 0.5355], ["N", 0.5, 0.5, 0.5355], ["N", 0.6667, 0.8333, 0.5355], ["N", 0.5, 0.0, 0.5355], ["N", 0.6667, 0.3333, 0.5355], ["N", 0.8333, 0.6667, 0.5355], ["N", 0.8333, 0.1667, 0.5355], ["Ga", 0.0, 0.5, 0.4933], ["Ga", 0.1667, 0.8333, 0.4933], ["Ga", 0.0, 0.0, 0.4933], ["Ga", 0.1667, 0.3333, 0.4933], ["Ga", 0.3333, 0.6667, 0.4933], ["Ga", 0.3333, 0.1667, 0.4933], ["Ga", 0.5, 0.5, 0.4933], ["Ga", 0.6667, 0.8333, 0.4933], ["Ga", 0.5, 0.0, 0.4933], ["Ga", 0.6667, 0.3333, 0.4933], ["Ga", 0.8333, 0.6667, 0.4933], ["Ga", 0.8333, 0.1667, 0.4933], ["N", 0.1667, 0.6667, 0.4795], ["N", 0.3333, 1.0, 0.4795], ["N", 0.1667, 0.1667, 0.4795], ["N", 0.3333, 0.5, 0.4795], ["N", 0.5, 0.8333, 0.4795], ["N", 0.5, 0.3333, 0.4795], ["N", 0.6667, 0.6667, 0.4795], ["N", 0.8333, 1.0, 0.4795], ["N", 0.6667, 0.1667, 0.4795], ["N", 0.8333, 0.5, 0.4795], ["N", 0.0, 0.8333, 0.4795], ["N", 1.0, 0.3333, 0.4795], ["Ga", 0.1667, 0.6667, 0.4373], ["Ga", 0.3333, 1.0, 0.4373], ["Ga", 0.1667, 0.1667, 0.4373], ["Ga", 0.3333, 0.5, 0.4373], ["Ga", 0.5, 0.8333, 0.4373], ["Ga", 0.5, 0.3333, 0.4373], ["Ga", 0.6667, 0.6667, 0.4373], ["Ga", 0.8333, 1.0, 0.4373], ["Ga", 0.6667, 0.1667, 0.4373], ["Ga", 0.8333, 0.5, 0.4373], ["Ga", 0.0, 0.8333, 0.4373], ["Ga", 1.0, 0.3333, 0.4373], ["N", 0.0, 0.5, 0.4235], ["N", 0.1667, 0.8333, 0.4235], ["N", 0.0, 0.0, 0.4235], ["N", 0.1667, 0.3333, 0.4235], ["N", 0.3333, 0.6667, 0.4235], ["N", 0.3333, 0.1667, 0.4235], ["N", 0.5, 0.5, 0.4235], ["N", 0.6667, 0.8333, 0.4235], ["N", 0.5, 0.0, 0.4235], ["N", 0.6667, 0.3333, 0.4235], ["N", 0.8333, 0.6667, 0.4235], ["N", 0.8333, 0.1667, 0.4235], ["Ga", 0.0, 0.5, 0.3812], ["Ga", 0.1667, 0.8333, 0.3812], ["Ga", 0.0, 0.0, 0.3812], ["Ga", 0.1667, 0.3333, 0.3812], ["Ga", 0.3333, 0.6667, 0.3812], ["Ga", 0.3333, 0.1667, 0.3812], ["Ga", 0.5, 0.5, 0.3812], ["Ga", 0.6667, 0.8333, 0.3812], ["Ga", 0.5, 0.0, 0.3812], ["Ga", 0.6667, 0.3333, 0.3812], ["Ga", 0.8333, 0.6667, 0.3812], ["Ga", 0.8333, 0.1667, 0.3812], ["N", 0.1667, 0.6667, 0.3674], ["N", 0.3333, 1.0, 0.3674], ["N", 0.1667, 0.1667, 0.3674], ["N", 0.3333, 0.5, 0.3674], ["N", 0.5, 0.8333, 0.3674], ["N", 0.5, 0.3333, 0.3674], ["N", 0.6667, 0.6667, 0.3674], ["N", 0.8333, 1.0, 0.3674], ["N", 0.6667, 0.1667, 0.3674], ["N", 0.8333, 0.5, 0.3674], ["N", 0.0, 0.8333, 0.3674], ["N", 1.0, 0.3333, 0.3674], ["H", 0.3333, 1.0, 0.3454], ["H", 0.1667, 0.1667, 0.3454], ["H", 0.3333, 0.5, 0.3454], ["H", 0.5, 0.8333, 0.3454], ["H", 0.6667, 0.6667, 0.3454], ["H", 0.6667, 0.1667, 0.3454], ["H", 0.8333, 0.5, 0.3454], ["H", 0.0, 0.8333, 0.3454], ["H", 1.0, 0.3333, 0.3454], ["Ga", 0.9968, 0.503, 0.0011], ["Ga", 0.1629, 0.834, 0.9975], ["Ga", 0.9936, 0.9987, 0.0011], ["Ga", 0.1613, 0.3314, 0.9998], ["Ga", 0.3301, 0.6654, 0.0006], ["Ga", 0.3294, 0.1639, 0.997], ["Ga", 0.493, 0.4955, 0.9998], ["Ga", 0.661, 0.8284, 0.0021], ["Ga", 0.5065, 0.0005, 0.9975], ["Ga", 0.6665, 0.3331, 0.9979], ["Ga", 0.827, 0.6631, 0.0008], ["Ga", 0.8301, 0.1665, 0.005], ["N", 0.1664, 0.6708, 0.0135], ["N", 0.3351, 0.9991, 0.011], ["N", 0.165, 0.1671, 0.0133], ["N", 0.3271, 0.4971, 0.0142], ["N", 0.4956, 0.832, 0.0138], ["N", 0.4959, 0.3293, 0.0121], ["N", 0.66, 0.6605, 0.0142], ["N", 0.8274, 0.9958, 0.0152], ["N", 0.6627, 0.1658, 0.0149], ["N", 0.8288, 0.4983, 0.0146], ["N", 0.9961, 0.8326, 0.0138], ["N", 0.0003, 0.3371, 0.0144], ["Ga", 0.167, 0.6681, 0.0557], ["Ga", 0.3339, 0.9998, 0.0544], ["Ga", 0.1675, 0.1674, 0.0556], ["Ga", 0.3326, 0.4996, 0.0561], ["Ga", 0.499, 0.8339, 0.0559], ["Ga", 0.4995, 0.3322, 0.0549], ["Ga", 0.6658, 0.6652, 0.0562], ["Ga", 0.8328, 0.9988, 0.057], ["Ga", 0.6646, 0.1666, 0.0563], ["Ga", 0.8321, 0.4992, 0.0561], ["Ga", 0.9999, 0.8329, 0.0558], ["Ga", 0.0015, 0.3351, 0.0565], ["N", 0.0, 0.5, 0.0698], ["N", 0.1667, 0.8333, 0.0698], ["N", 0.0, 0.0, 0.0698], ["N", 0.1667, 0.3333, 0.0698], ["N", 0.3333, 0.6667, 0.0698], ["N", 0.3333, 0.1667, 0.0698], ["N", 0.5, 0.5, 0.0698], ["N", 0.6667, 0.8333, 0.0698], ["N", 0.5, 0.0, 0.0698], ["N", 0.6667, 0.3333, 0.0698], ["N", 0.8333, 0.6667, 0.0698], ["N", 0.8333, 0.1667, 0.0698], ["Ga", 0.0, 0.5, 0.1121], ["Ga", 0.1667, 0.8333, 0.1121], ["Ga", 0.0, 0.0, 0.1121], ["Ga", 0.1667, 0.3333, 0.1121], ["Ga", 0.3333, 0.6667, 0.1121], ["Ga", 0.3333, 0.1667, 0.1121], ["Ga", 0.5, 0.5, 0.1121], ["Ga", 0.6667, 0.8333, 0.1121], ["Ga", 0.5, 0.0, 0.1121], ["Ga", 0.6667, 0.3333, 0.1121], ["Ga", 0.8333, 0.6667, 0.1121], ["Ga", 0.8333, 0.1667, 0.1121], ["N", 0.1667, 0.6667, 0.1259], ["N", 0.3333, 1.0, 0.1259], ["N", 0.1667, 0.1667, 0.1259], ["N", 0.3333, 0.5, 0.1259], ["N", 0.5, 0.8333, 0.1259], ["N", 0.5, 0.3333, 0.1259], ["N", 0.6667, 0.6667, 0.1259], ["N", 0.8333, 1.0, 0.1259], ["N", 0.6667, 0.1667, 0.1259], ["N", 0.8333, 0.5, 0.1259], ["N", 0.0, 0.8333, 0.1259], ["N", 1.0, 0.3333, 0.1259], ["Ga", 0.1667, 0.6667, 0.1681], ["Ga", 0.3333, 1.0, 0.1681], ["Ga", 0.1667, 0.1667, 0.1681], ["Ga", 0.3333, 0.5, 0.1681], ["Ga", 0.5, 0.8333, 0.1681], ["Ga", 0.5, 0.3333, 0.1681], ["Ga", 0.6667, 0.6667, 0.1681], ["Ga", 0.8333, 1.0, 0.1681], ["Ga", 0.6667, 0.1667, 0.1681], ["Ga", 0.8333, 0.5, 0.1681], ["Ga", 0.0, 0.8333, 0.1681], ["Ga", 1.0, 0.3333, 0.1681], ["N", 0.0, 0.5, 0.1819], ["N", 0.1667, 0.8333, 0.1819], ["N", 0.0, 0.0, 0.1819], ["N", 0.1667, 0.3333, 0.1819], ["N", 0.3333, 0.6667, 0.1819], ["N", 0.3333, 0.1667, 0.1819], ["N", 0.5, 0.5, 0.1819], ["N", 0.6667, 0.8333, 0.1819], ["N", 0.5, 0.0, 0.1819], ["N", 0.6667, 0.3333, 0.1819], ["N", 0.8333, 0.6667, 0.1819], ["N", 0.8333, 0.1667, 0.1819], ["Ga", 0.0, 0.5, 0.2242], ["Ga", 0.1667, 0.8333, 0.2242], ["Ga", 0.0, 0.0, 0.2242], ["Ga", 0.1667, 0.3333, 0.2242], ["Ga", 0.3333, 0.6667, 0.2242], ["Ga", 0.3333, 0.1667, 0.2242], ["Ga", 0.5, 0.5, 0.2242], ["Ga", 0.6667, 0.8333, 0.2242], ["Ga", 0.5, 0.0, 0.2242], ["Ga", 0.6667, 0.3333, 0.2242], ["Ga", 0.8333, 0.6667, 0.2242], ["Ga", 0.8333, 0.1667, 0.2242], ["N", 0.1667, 0.6667, 0.238], ["N", 0.3333, 1.0, 0.238], ["N", 0.1667, 0.1667, 0.238], ["N", 0.3333, 0.5, 0.238], ["N", 0.5, 0.8333, 0.238], ["N", 0.5, 0.3333, 0.238], ["N", 0.6667, 0.6667, 0.238], ["N", 0.8333, 1.0, 0.238], ["N", 0.6667, 0.1667, 0.238], ["N", 0.8333, 0.5, 0.238], ["N", 0.0, 0.8333, 0.238], ["N", 1.0, 0.3333, 0.238], ["H", 0.3333, 1.0, 0.26], ["H", 0.1667, 0.1667, 0.26], ["H", 0.3333, 0.5, 0.26], ["H", 0.5, 0.8333, 0.26], ["H", 0.6667, 0.6667, 0.26], ["H", 0.6667, 0.1667, 0.26], ["H", 0.8333, 0.5, 0.26], ["H", 0.0, 0.8333, 0.26], ["H", 1.0, 0.3333, 0.26], ["O", 0.7852, 0.8033, 0.7042], ["Ti", 0.348, 0.9854, 0.6621], ["Ti", 0.556, 0.8184, 0.8398], ["O", 0.9898, 0.773, 0.8489], ["Ti", 0.2002, 0.2257, 0.7065], ["O", 0.1862, 0.3122, 0.676], ["N", 0.9815, 0.2177, 0.7143], ["O", 0.3814, 0.6997, 0.854], ["O", 0.7062, 0.2082, 0.8009], ["N", 0.5077, 0.1996, 0.8373], ["O", 0.6983, 0.8123, 0.6447], ["Ta", 0.0527, 0.3084, 0.7579], ["O", 0.2048, 0.5461, 0.6899], ["O", 0.932, 0.9928, 0.8634], ["Ti", 0.112, 0.5081, 0.8185], ["Ta", 0.0089, 0.4325, 0.8892], ["Ta", 0.9092, 0.9997, 0.7272], ["N", 0.107, 0.5177, 0.7438], ["O", 0.4547, 0.5982, 0.6981], ["Ti", 0.0872, 0.1526, 0.8716], ["O", 0.2137, 0.0953, 0.8588], ["O", 0.6333, 0.7938, 0.9633], ["O", 0.5666, 0.0099, 0.9586], ["O", 0.1448, 0.332, 0.9567], ["N", 0.2959, 0.1286, 0.7488], ["Ta", 0.7858, 0.2007, 0.7207], ["O", 0.7353, 0.0056, 0.7238], ["O", 0.8144, 0.3744, 0.8663], ["O", 0.4372, 0.4685, 0.9614], ["O", 0.8598, 0.2956, 0.7567], ["N", 0.7217, 0.4749, 0.8183], ["Ti", 0.3388, 0.8025, 0.7759], ["O", 0.9799, 0.1115, 0.7631], ["Ta", 0.5626, 0.5432, 0.8778], ["O", 0.1235, 0.9571, 0.8057], ["N", 0.2482, 0.373, 0.7403], ["O", 0.9629, 0.8837, 0.7503], ["O", 0.5698, 0.3787, 0.8908], ["O", 0.1954, 0.8525, 0.6448], ["O", 0.421, 0.5208, 0.9049], ["Ta", 0.6296, 0.8436, 0.9263], ["O", 0.1923, 0.5403, 0.9074], ["Ti", 0.6243, 0.6142, 0.7114], ["Ta", 0.5392, 0.0535, 0.8144], ["Ta", 0.2831, 0.5595, 0.7269], ["N", 0.3711, 0.1632, 0.6484], ["N", 0.0767, 0.5622, 0.8554], ["O", 0.6026, 0.1499, 0.9021], ["Ti", 0.4186, 0.0628, 0.7354], ["O", 0.0976, 0.1392, 0.9108], ["N", 0.4647, 0.4592, 0.8447], ["O", 0.9483, 0.4982, 0.8079], ["Ti", 0.6186, 0.2649, 0.8738], ["O", 0.3956, 0.2973, 0.7027], ["O", 0.6032, 0.1816, 0.7255], ["O", 0.6697, 0.3696, 0.647], ["Ta", 0.3111, 0.492, 0.9397], ["O", 0.8638, 0.5456, 0.7571], ["O", 0.0637, 0.0388, 0.7028], ["O", 0.1613, 0.4317, 0.6374], ["O", 0.7009, 0.7387, 0.9084], ["Ta", 0.1215, 0.9969, 0.9383], ["O", 0.3527, 0.9692, 0.7027], ["Ta", 0.513, 0.3605, 0.8182], ["Ti", 0.8427, 0.8227, 0.6625], ["O", 0.6048, 0.0011, 0.8479], ["N", 0.4544, 0.4589, 0.6453], ["O", 0.5224, 0.8591, 0.8028], ["O", 0.2442, 0.8477, 0.8757], ["O", 0.46, 0.0054, 0.7721], ["N", 0.9911, 0.0225, 0.9603], ["O", 0.4959, 0.9926, 0.6451], ["Ti", 0.2954, 0.7203, 0.8845], ["O", 0.243, 0.6557, 0.8007], ["O", 0.9022, 0.1996, 0.6451], ["O", 0.5534, 0.5292, 0.7441], ["N", 0.1834, 0.8148, 0.7573], ["O", 0.9816, 0.9674, 0.6455], ["O", 0.7822, 0.0191, 0.9202], ["Ti", 0.0084, 0.3328, 0.6687], ["O", 0.7736, 0.5971, 0.8719], ["O", 0.9604, 0.5654, 0.906], ["N", 0.1245, 0.8372, 0.9567], ["O", 0.8506, 0.1741, 0.9656], ["Ta", 0.1851, 0.9271, 0.8424], ["N", 0.6818, 0.3097, 0.9587], ["Ti", 0.4906, 0.3327, 0.6658], ["O", 0.8501, 0.6675, 0.6467], ["Ta", 0.3362, 0.5275, 0.6613], ["O", 0.9685, 0.4875, 0.6458], ["O", 0.3325, 0.9274, 0.8215], ["O", 0.0038, 0.5448, 0.9626], ["Ta", 0.6983, 0.1801, 0.9389], ["O", 0.3632, 0.3362, 0.7917], ["Ta", 0.767, 0.3961, 0.7844], ["Ti", 0.887, 0.5508, 0.8457], ["O", 0.9818, 0.8408, 0.9099], ["O", 0.8167, 0.6477, 0.9608], ["O", 0.4577, 0.802, 0.9079], ["Ta", 0.9678, 0.6623, 0.9407], ["O", 0.0668, 0.3058, 0.8684], ["N", 0.6713, 0.7517, 0.8554], ["O", 0.969, 0.6311, 0.7013], ["O", 0.3963, 0.7306, 0.747], ["Ta", 0.8493, 0.7989, 0.8752], ["Ti", 0.0305, 0.6383, 0.7385], ["Ti", 0.9631, 0.1568, 0.9393], ["O", 0.9017, 0.2843, 0.9169], ["Ta", 0.8425, 0.4978, 0.6728], ["O", 0.3877, 0.686, 0.6411], ["Ti", 0.1348, 0.9539, 0.7663], ["Ti", 0.4083, 0.3336, 0.7552], ["N", 0.8449, 0.3388, 0.6901], ["O", 0.5765, 0.3337, 0.7737], ["O", 0.2832, 0.1278, 0.9577], ["O", 0.3258, 0.64, 0.9605], ["O", 0.089, 0.353, 0.7974], ["O", 0.6737, 0.5033, 0.6917]]}, "definitions": "The barrier for holes is the channel's valence edge less the insulator's, and that for electrons is the insulator's conduction edge less the channel's. By our own rule, the glass's valence edge passes over one filled level for every 20 anions, which in oxides usually puts it 0.2 to 0.7 eV under the highest, and with nitrogen can put it further. Its conduction edge passes over up to as many empty levels that are spread over fewer than ten atoms.", "run_times": ["r²SCAN and HSE06 on the channel's crystal (4 atoms): 11 s on 16 vCPUs (Intel Xeon).", "melt, quench and vibrations of the glass with PET-MAD, 6 runs (103 atoms): 1,838 to 2,485 s each on 4 vCPUs (AMD EPYC).", "r²SCAN relaxation of the glass in the DFT code, 6 runs (103 atoms): 249 to 842 s each on 16 vCPUs (AMD EPYC, Intel Xeon).", "levels of the glass in the DFT code, once with HSE06 and twice with dielectric-dependent PBE0, 6 runs (103 atoms): 284 to 391 s each on 16 vCPUs (AMD EPYC, Intel Xeon).", "melt and quench of the insulator on the channel with PET-MAD, 10 runs (286 atoms): 745 to 3,928 s each on 16 vCPUs (AMD EPYC, Intel Xeon).", "r²SCAN relaxation of the stack in the DFT code, 10 runs (376 atoms): 342 to 1,274 s each on 16 vCPUs (AMD EPYC, Intel Xeon)."]}